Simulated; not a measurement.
{"formula": "FeSc2SnO6", "space_group": "P1", "property": "spontaneous polarisation and its reversal", "method": {"name": "r²SCAN+U (U = 2.5 eV on Fe), by the Berry phase along a path from a relaxed non-polar structure, at 0 K", "program": "The DFT code, with our own scripts for that structure, the path, the branch and the barrier", "known_error": "In our tests on 22 ferroelectric phases, the polarisation at 0 K was typically 28% from the one measured at finite temperature and usually too high, by half or more in all five with barriers under 5 meV per atom. At worst it was 6.6 times the measured one in SrBi₂Ta₂O₉ and 3.5 times in Sn₂P₂S₆, or 1.9 and 2.3 times other published values, which we took up only after seeing those misses. No measurement tests the barrier or the field."}, "notes": ["The polarisation by this route is the change from the reference, a non-polar structure halfway to the reversed crystal, on the one branch that the Berry phase follows over 10 points of a path from there to the crystal, which are interpolated and not relaxed. It is the charge that this route carries, and one that moves other atoms, or turns whole molecules, can give another size or the opposite sign.", "The components add as vectors along the cell's oblique axes, and so aren't projections.", "The shifts of the crystal's sites run from the reference to the crystal, and are measured from the mean of the O atoms.", "References were sought only in the cell of the crystal's magnetic order. An antipolar order that needs a larger cell wasn't tried, and could lie far lower, even below the crystal.", "Where a cation has a lone pair, as Pb, Bi and Sn can, r²SCAN can greatly overstate the polar distortion, as it did in PbTiO₃ and Sn₂P₂S₆.", "The values leave out spin–orbit coupling.", "The remaining notes are on the crystal's structure and ground state.", "In our tests on oxides, the gap in r²SCAN with a U missed measured ones by 0.5 eV on average, and was about as often too wide as too narrow.", "r²SCAN+U can choose the wrong magnetic order, or give one to a crystal that really has none."], "caution": "Some of these results are doubtful; see the notes after them.", "values": {"spontaneous_polarisation_μC_per_cm2": null, "switching_barrier_upper_bound_meV_per_atom": 189, "polar_well_depth_upper_bound_meV_per_atom": null, "ideal_switching_field_upper_bound_MV_per_cm": null, "polarisation_by_this_route_μC_per_cm2": 93.8, "its_components_along_the_axes_μC_per_cm2": {"a": -36.4, "b": -66.9, "c": -111}, "quanta_between_branches_μC_per_cm2": {"a": 72.5, "b": 72.9, "c": 77.2}, "shifts_along_the_polarisation_Å": {"Fe": 0.35, "Sc1": 1.57, "Sc2": 0.18, "Sn": 0.26, "O1": -0.14, "O2": 0.13, "O3": -0.12, "O4": 0.14, "O5": -0.15, "O6": 0.13}, "reference_band_gap_eV": 2.43, "reference_energy_above_the_crystal_meV_per_atom": null, "reference_structure": {"space_group": "P-1", "cell": {"a": 5.336, "b": 5.357, "c": 5.754, "alpha": 91.17, "beta": 116.71, "gamma": 119.3}, "sites": [["Fe", "1a", 0, 0, 0], ["Sc", "2i", 0.4059, 0.7044, 0.1058], ["Sn", "1g", 0, 0.5, 0.5], ["O", "2i", 0.1056, 0.3923, 0.2208], ["O", "2i", 0.1753, 0.296, 0.7721], ["O", "2i", 0.4769, 0.8767, 0.7712]]}}, "structure": {"cell": {"a": 5.304, "b": 5.328, "c": 5.647, "alpha": 117.23, "beta": 90.97, "gamma": 119.58}, "sites": [["Fe", "1a", 0, 0, 0], ["Sc", "1a", 0.2157, 0.4295, 0.6376], ["Sc", "1a", 0.7182, 0.4359, 0.1409], ["Sn", "1a", 0.5092, 0.0151, 0.5178], ["O", "1a", 0.1214, 0.5377, 0.3304], ["O", "1a", 0.322, 0.2213, 0.817], ["O", "1a", 0.4091, 0.2099, 0.3197], ["O", "1a", 0.6083, 0.9163, 0.8233], ["O", "1a", 0.8006, 0.9155, 0.331], ["O", "1a", 0.9067, 0.5001, 0.8161]], "relaxed_in": "r²SCAN+U (U = 2.5 eV on Fe)", "starting_structure": "a calculated one from the Alexandria database"}, "ground_state": {"method": "r²SCAN+U", "program": "dft", "energy_above_hull_meV_per_atom": 44, "magnetic_order": "antiferromagnetic"}, "notes_on_the_results": {"notes": ["The polarisation is given as this route's and not as the crystal's, since the crystal nearly has a centre of symmetry but for the order of its elements. The route takes ions to other sites, and the crystal's own distortion may give far less.", "Relaxed with its symmetry held, the reference came out 54.3 meV per atom above the crystal. It is given with its own axes, origin and order of sites.", "The path has a hump, 45% of the way from the crystal to the reference. It may be far smaller or absent on a better path, and another route could be easier. Without the hump, the barrier would be the reference's own height.", "The ideal field, which is too unsure to be given as a value, came out as at most 99.1 MV/cm, from the path's steepest slope of the energy against the polarisation, with the whole crystal turning over at once. Real crystals switch at far lower fields, by moving the walls between domains, if they don't break down first.", "The path has a gap at every point that was calculated.", "With a U this crystal's electrons have several states, which weren't searched again in the reference. That could therefore lie lower, so its energy, the well's depth and the field aren't given as values. Where a reference slides back into the crystal, it is relaxed again from a symmetric filling of the orbitals, which can leave it tens of meV per atom too high.", "The remaining notes are on the crystal's structure and ground state.", "The lowest calculated mixture of competing phases rests on the fitted energy of Fe, with which that metal's compounds are usually off by 0.1 eV for each of its atoms, and seldom by over 0.3. Alloys and other metal-rich compounds of Fe are left out in r²SCAN+U, and one of them might lower the mixture."]}, "run_times": {"this_property": ["r²SCAN+U relaxation, 2 runs (20 atoms, spin-polarised): 31 s (60 k-points, 10 steps) and 34 s (168 k-points, 2 steps) on 16 vCPUs (AMD EPYC).", "r²SCAN+U single point with band energies, 2 runs (20 atoms, 168 k-points, spin-polarised): 33 s (bands at 22 k-points) and 43 s (bands at 143 k-points) on 16 vCPUs (AMD EPYC).", "r²SCAN+U single point with Berry-phase polarisation, 12 runs (20 atoms, 108 k-points, spin-polarised): 22 to 63 s each on 16 vCPUs (AMD EPYC), summing to 9.3 min.", "Together these used 3.1 vCPU-hours."]}}